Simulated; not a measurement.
{"formula": "Y2Au8Ga", "space_group": "Immm", "property": "orbital make-up of the electronic states", "method": {"name": "r²SCAN, with Löwdin's projections of the states", "program": "our DFT code", "known_error": "In our tests on 61 crystals, our DFT code and VASP agreed within 0.05 eV on a centre and 1 point on a share nine times in ten, but another choice of orbitals often changes a share by 10 to 60% of itself, and typically moves a centre by 0.1 eV, or by 0.3 for an early metal's d and 0.7 for a metal's p."}, "notes": ["Our DFT code projects the states on free atoms' orbitals, made orthogonal by Löwdin's method, and our own script averages over energy, so counts and shares are approximate.", "A shell's centre is the mean energy of the middle 80% of its filled states, over all its element's atoms, and its marks are the means around their 10% and 90% points. Its count includes its share of the bonds, so a formally empty shell has one too.", "Energies are from the Fermi level, and states are counted down to −12 eV, or −17 for Y 4d, Ga 4s and Ga 4p. A shell may have gaps between its marks, so its centre is a mean and needn't be a level. Weight in a distant band can pull a mark far out, and the centre too.", "Densities of states are of both spins, and are converged to about 5%, except beside narrow peaks and in dips. Those at the Fermi level are averaged over about 0.1 eV, so beside a steep edge they take in its tail.", "The rest of the states lies in shells that aren't named, such as most elements' outer s, or in no orbital, as between the atoms. Most metals' empty p shells aren't projected on, so their neighbours' counts and shares take in part of that weight.", "The d shell of Y is wide enough to take in part of the neighbours' states, so its weight in the filled states and at the Fermi level can be too high.", "These states are calculated without spin–orbit coupling, which would split Au 5d."], "structure": {"cell": {"a": 4.997, "b": 6.699, "c": 12.874}, "sites": [["Y", "4i", 0, 0, 0.2053], ["Au", "4g", 0, 0.2222, 0], ["Au", "4j", 0.5, 0, 0.3271], ["Au", "8l", 0, 0.2929, 0.3781], ["Ga", "2c", 0.5, 0.5, 0]], "relaxed_in": "r²SCAN", "starting_structure": "a calculated one from the Alexandria database"}, "values": {"filled_shells": {"Y 4d": {"electrons_per_atom": 2.2, "centre_eV": -3.22, "lower_mark_eV": -6.3, "upper_mark_eV": -0.4}, "Au 5d": {"electrons_per_atom": 9.7, "centre_eV": -4.72, "lower_mark_eV": -6.2, "upper_mark_eV": -3.1}, "Ga 4s": {"electrons_per_atom": 1.4, "centre_eV": -7.07, "lower_mark_eV": -9.4, "upper_mark_eV": -1.5}, "Ga 4p": {"electrons_per_atom": 2.5, "centre_eV": -4.15, "lower_mark_eV": -7.2, "upper_mark_eV": -0.7}}, "states_at_the_fermi_level_per_eV_per_atom": 0.33, "mean_states_per_eV_per_atom_in_ranges_from_the_fermi_level": {"−1.5 to 0 eV": 0.31, "−0.3 to 0 eV": 0.35, "0 to 0.3 eV": 0.29, "0 to 1.5 eV": 0.35}, "shares_at_the_fermi_level_percent": {"Y 4d": 34, "Au 5d": 13, "Ga 4p": 10, "Ga 4s": 3, "the rest": 39}, "states_at_the_fermi_level_per_eV_per_atom_of_its_element": {"Y 4d": 0.63, "Au 5d": 0.061, "Ga 4s": 0.12, "Ga 4p": 0.36}}, "ground_state": {"method": "r²SCAN", "program": "our DFT code", "energy_above_hull_meV_per_atom": 47, "magnetic_order": "none"}, "notes_on_the_results": {"notes": ["Within 1.5 eV of the Fermi level the density of states, per eV and atom and averaged over about 0.1 eV, is highest (0.42) at +0.90 eV. Within 1.5 eV of the Fermi level it is lowest (0.24) at −0.50 eV."]}, "run_times": {"this_property": ["Our DFT code, r²SCAN single point with density of states (11 atoms, 8×8×8 k-mesh, 14×14×14 k-mesh for the density of states): 41 s on 16 vCPUs (AMD EPYC)."]}}